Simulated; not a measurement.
{"formula": "CrMnPtGa", "space_group": "F-43m", "property": "optical response and colour of a metal", "method": {"name": "r²SCAN", "program": "dft", "known_error": "In our tests on 21 metals, its reflectance near 633 nm missed the measured one by 4 percentage points in the median, but by 19 to 28 in copper, TiN and AuAl₂, and in an earlier test by 38 in VN."}, "notes": ["The spectrum is that of independent particles, without local fields or spin–orbit coupling. The free electrons' damping isn't calculated, but taken as 0.1 eV. The transitions between bands are smeared by 0.1 eV, and their lifetimes, which would smooth peaks and dips, are left out.", "A reflectance is a flat surface's at normal incidence, and the colour is that of its mirror reflection in daylight. They and ε are means over polarisations. The film is free-standing and has that mean ε, and the sunlight is AM1.5G. The sphere is far smaller than the wavelength, and a value for a range is a mean over photon energy. The dip is the lowest clear local minimum from 390 to 750 nm, and its place is only rough.", "These are the figures of the magnetic order that is given, and can change much with that order. The plasma energy and colour can be far off if the moments are false.", "The lowest plasmon is taken as the first energy at which ε₁ rises through zero with an ε₂ under 2, or under 5 if that zero is sharp. The strongest peak of energy loss can lie far higher. Over 8 eV ε₁ often grazes zero, so the plasmon can be many eV wide, and another zero could have counted. Its energy hasn't been tested against measurement.", "The remaining notes are on the crystal's structure and ground state.", "r²SCAN puts the magnetic metals Cr, Fe and Co too low in energy beside many of their compounds, so one that has been made can seem unstable, most of all where that element is among its competing phases.", "r²SCAN can give a metal moments that are too large, or that the real one lacks, and can choose the wrong order."], "structure": {"cell": {"a": 6.132}, "sites": [["Cr", "4a", 0, 0, 0], ["Mn", "4c", 0.25, 0.25, 0.25], ["Pt", "4b", 0.5, 0.5, 0.5], ["Ga", "4d", 0.75, 0.75, 0.75]], "relaxed_in": "r²SCAN", "starting_structure": "a calculated one from the Alexandria database"}, "values": {"unscreened_plasma_energy_of_free_electrons_eV": 5.02, "lowest_plasmon_eV": 15.03, "interband_onset_eV": null, "reflectance_percent": {"450 nm": 39, "550 nm": 44, "633 nm": 44, "650 nm": 43}, "permittivity_at_633_nm": {"ε1": 7.4, "ε2": 15}, "dip_in_reflectance": {"wavelength_nm": 390, "reflectance_percent": 39}, "interband_ε2": {"0.5 eV": 20, "0.75 eV": 10, "1 eV": 12, "1.25 eV": 10, "1.5 eV": 10, "2 eV": 15, "3 eV": 12, "5 eV": 9.2}, "colour_CIELAB": {"L*": 72, "a*": -2, "b*": 4, "C*": 4}, "sunlight_absorbed_by_an_opaque_piece_percent": 51, "daylight_through_a_10_nm_film_percent": 30, "absorption_of_a_small_sphere_in_water_um2_per_um3": {"400 to 700 nm": 13, "700 to 1350 nm": 9.0}, "mean_interband_ε2_from_800_to_2500_nm": 11}, "ground_state": {"method": "r²SCAN", "program": "dft", "energy_above_hull_meV_per_atom": 45, "magnetic_order": "ferrimagnetic"}, "notes_on_the_results": {"notes": ["The mean ε₁ first rises through zero at 1.31 eV, but with an ε₂ of 11 that is too damped to count as a plasmon. The lowest zero that is sharp, or has little loss, is the plasmon at 15.03 eV.", "Up to 8 eV, the mean ε₂ of the transitions between bands has local peaks of 15 at 2.1 eV and 19 at 3.7 eV. It is already over 1 at 0.3 eV, the lowest energy that is looked at, so no onset is given. A clear window, in which it stays under 1 just above the plasmon, is looked for only where the plasmon lies under 5 eV.", "Between 0.5 and 5 eV, a small sphere of it in water absorbs with its most prominent peak at 1.31 eV, where its cross-section for each volume is 12 μm² per μm³ and ε is −0.11 + 11i. By 5 eV that cross-section has risen further, to 56. The sphere's plasmon needs ε₁ near −3.5 and a small ε₂."]}, "run_times": {"this_property": ["r²SCAN single point with independent-particle optics (4 atoms, 15×15×15 k-mesh, 65 bands, k·p interpolation between the k-points, spin-polarised): 91 s on 4 vCPUs (AMD EPYC)."]}}